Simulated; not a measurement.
{"formula": "MgInTe2", "space_group": "R-3m", "property": "optical response and colour of a metal", "method": {"name": "r²SCAN+rVV10", "program": "dft", "known_error": "In our tests on 21 metals, its reflectance near 633 nm missed the measured one by 4 percentage points in the median, but by 19 to 28 in copper, TiN and AuAl₂, and in an earlier test by 38 in VN."}, "notes": ["The spectrum is that of independent particles, without local fields or spin–orbit coupling. The free electrons' damping isn't calculated, but taken as 0.1 eV. The transitions between bands are smeared by 0.1 eV, and their lifetimes, which would smooth peaks and dips, are left out.", "A reflectance is a flat surface's at normal incidence, and the colour is that of its mirror reflection in daylight. They and ε are means over polarisations. The film is free-standing and has that mean ε, and the sunlight is AM1.5G. The sphere is far smaller than the wavelength, and a value for a range is a mean over photon energy. The dip is the lowest clear local minimum from 390 to 750 nm, and its place is only rough.", "The lowest plasmon is taken as the first energy at which ε₁ rises through zero with an ε₂ under 2, or under 5 if that zero is sharp. The strongest peak of energy loss can lie far higher."], "structure": {"cell": {"a": 4.269, "c": 21.287}, "sites": [["Mg", "3a", 0, 0, 0], ["In", "3b", 0, 0, 0.5], ["Te", "6c", 0, 0, 0.2552]], "relaxed_in": "r²SCAN+rVV10", "starting_structure": "a calculated one from the Alexandria database"}, "values": {"unscreened_plasma_energy_of_free_electrons_eV": 3.95, "least_unscreened_plasma_energy_over_polarisations_eV": 3.88, "polarisation_of_plasmon_and_onset": "none, as they are those of the mean ε", "lowest_plasmon_eV": 1.04, "interband_onset_eV": 1.3, "width_of_clear_window_above_plasmon_eV": 0.26, "reflectance_percent": {"450 nm": 33, "550 nm": 40, "633 nm": 46, "650 nm": 45}, "permittivity_at_633_nm": {"ε1": 13, "ε2": 16}, "dip_in_reflectance": {"wavelength_nm": 420, "reflectance_percent": 23}, "interband_ε2": {"0.5 eV": 0.0, "0.75 eV": 0.0, "1 eV": 0.01, "1.25 eV": 0.73, "1.5 eV": 3.9, "2 eV": 16, "3 eV": 3.9, "5 eV": 9.8}, "colour_CIELAB": {"L*": 70, "a*": 0, "b*": 11, "C*": 11}, "sunlight_absorbed_by_an_opaque_piece_percent": 60, "daylight_through_a_10_nm_film_percent": 33, "width_of_hyperbolic_range_eV": 0.0, "absorption_of_a_small_sphere_in_water_um2_per_um3": {"400 to 700 nm": 13, "700 to 1350 nm": 7.6}, "mean_interband_ε2_from_800_to_2500_nm": 0.72}, "ground_state": {"method": "r²SCAN+rVV10", "program": "dft", "energy_above_hull_meV_per_atom": 76, "magnetic_order": "none"}, "notes_on_the_results": {"notes": ["The free electrons' plasma energy is 3.95 eV (3.9 across c and 4.1 along c). With the transitions between bands, the lowest plasmon lies at 1.04 eV, where the mean ε₁ rises through zero and ε₂, with the free electrons' part, is 1.4. By axis, the lowest plasmons are: 1.04 eV across c and 1.03 eV along c.", "Up to 8 eV, the mean ε₂ of the transitions between bands has local peaks of 16 at 2.0 eV, 22 at 3.8 eV and 6.8 at 6.2 eV. It first reaches 1 at 1.30 eV. It stays under 1 from the plasmon up to 1.30 eV, which is a clear window of 0.26 eV.", "Between 0.5 and 5 eV, a small sphere of it in water absorbs with its most prominent peak at 0.95 eV, where its cross-section for each volume is 55 μm² per μm³ and ε is −3.2 + 1.7i. The sphere's plasmon needs ε₁ near −3.5 and a small ε₂.", "From 3.94 eV to 4.40 eV, ε₁ is negative for one polarisation and positive for another. But to count as hyperbolic it has to be larger in size than ε₂ in both, and no such range is 0.05 eV wide. Within that stretch it comes nearest at 4.10 eV, where ε is 2.8 + 18i across c and −3.2 + 20i along c."]}, "run_times": {"this_property": ["r²SCAN+rVV10 single point with independent-particle optics (4 atoms, 500 k-points, 60 bands, k·p interpolation between the k-points): 32 s on 4 vCPUs (Intel Xeon)."]}}